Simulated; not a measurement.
{"material": "amorphous Ga₀.₆Be₀.₄O₀.₇₉N₀.₃₄ on GaN", "family": "amorphous insulators on GaN and silicon carbide", "design": {"channel": "GaN", "host": "Ga", "guest": "Be", "share": 0.4, "nitrogen": 0.3}, "what": "one cell of amorphous Ga₀.₆Be₀.₄O₀.₇₉N₀.₃₄", "formula": "Be26Ga39N21O53", "method": "Quenched from the melt with the learned potential PET-MAD, which also gave the vibrations, and relaxed with its cell in r²SCAN (our DFT code). The gap with vibrations is from one snapshot, so its difference from the gap at rest is noisy. A gap is at Γ. It passes over one filled level for every 20 anions, and up to as many empty ones that are spread over fewer than ten atoms. The optical permittivity is from r²SCAN in VASP.", "check_against_measurements": {"summary": "Barriers for holes were compared with 18 photoemission values from three groups, mostly of simple oxides on GaN. A change of insulator within one group's values was 0.63 eV off, against 1.03 eV for predicting no change, but among the metal oxides alone it was hardly better than predicting no change. Barriers for electrons failed the same check (1.6 eV off, no better than no change), and oxynitrides, the interface's own dipole and the other properties are unchecked.", "properties": {"barrier for holes": {"bar": "missed, with an error in a change of 0.63 eV, where 0.5 was allowed and predicting no change gives 1.03", "least_change_taken_as_resolved": "0.65 eV"}}, "failed": {"barrier for electrons": "an error in a change of 1.63 eV, against a bar of 0.50 and 1.60 for predicting no change"}}, "known_limit": "Against 12 measured cases on GaN and SiC, ten of this method's conduction edges were within about 0.8 eV, as often high as low. MgO's was about 3 eV too low, and that of an oxide of Al and Ti 1.5 eV too high. So a change in the barrier for electrons between insulators was no better than predicting none.", "caveats": ["By our own rule, a cell is partly crystallised if its cations' strongest Bragg peak is over half a perfect crystal's. Glassy ones have 0.15 to 0.4 of it, and some lie between.", "The hybrid's gaps of these glasses can miss those of real films by about 2 eV either way. Silica's is 9.9 eV against a measured 8.9 (Afanas'ev and Stesmans, 2000), and MgO's barriers on GaN are 2.3 eV for holes and 0.1 for electrons, against a measured 1.2 and 2.8 (Supardan and colleagues, 2019)."], "quench_ps": 15.3, "partly_crystallised": false, "density_g_cm3": 4.212, "optical_permittivity_zz": 3.59, "gap_ev": {"r2scan": 2.604, "hse06": 3.595, "dielectric_dependent_pbe0": 4.58, "dielectric_dependent_pbe0_with_vibrations": 4.239}, "cations": {"Be": {"anions_around": 3.615, "median_bond_angstrom": 1.634}, "Ga": {"anions_around": 3.974, "median_bond_angstrom": 1.893}}, "largest_force_left_ev_angstrom": 0.05, "structure_from_learned_potential": {"lattice_angstrom": [[11.742, 0.0, 0.0], [0.0, 11.742, 0.0], [0.0, 0.0, 11.742]], "sites_fractional": [["O", 0.8598, 0.4586, 0.7173], ["O", 0.3916, 0.4301, 0.7498], ["O", 0.5171, 0.2414, 0.7609], ["Be", 0.3545, 0.0615, 0.3309], ["O", 0.9953, 0.8235, 0.1349], ["Ga", 0.0843, 0.3007, 0.2364], ["Be", 0.4831, 0.1927, 0.4896], ["O", 0.0945, 0.6019, 0.1064], ["O", 0.3488, 0.527, 0.38], ["Be", 0.7616, 0.8436, 0.5102], ["O", 0.9155, 0.9514, 0.3411], ["O", 0.5883, 0.6563, 0.085], ["O", 0.51, 0.5766, 0.8834], ["Be", 0.1264, 0.4096, 0.6004], ["O", 0.6211, 0.1564, 0.5177], ["N", 0.8491, 0.5654, 0.4922], ["Be", 0.1994, 0.7734, 0.8544], ["Ga", 0.727, 0.4034, 0.0294], ["Be", 0.1817, 0.9323, 0.3913], ["Ga", 0.525, 0.3896, 0.843], ["O", 0.8861, 0.8386, 0.5441], ["N", 0.4685, 0.0098, 0.9795], ["Be", 0.9682, 0.8199, 0.0011], ["Ga", 0.6401, 0.1591, 0.6836], ["O", 0.8028, 0.0304, 0.1405], ["O", 0.7292, 0.751, 0.4234], ["O", 0.4738, 0.3901, 0.2531], ["O", 0.0846, 0.8996, 0.4729], ["Be", 0.0167, 0.9358, 0.8623], ["Be", 0.8523, 0.6842, 0.4194], ["Ga", 0.545, 0.9499, 0.5932], ["Ga", 0.3389, 0.4735, 0.2276], ["Be", 0.6854, 0.0507, 0.4316], ["N", 0.2005, 0.4056, 0.1974], ["Be", 0.8349, 0.0256, 0.0003], ["Be", 0.7581, 0.3859, 0.7624], ["O", 0.0981, 0.2466, 0.0651], ["O", 0.2162, 0.3093, 0.5757], ["N", 0.9732, 0.6888, 0.7061], ["Ga", 0.9362, 0.1042, 0.3766], ["O", 0.7889, 0.309, 0.1532], ["N", 0.5935, 0.5354, 0.4725], ["Be", 0.4319, 0.9311, 0.0975], ["N", 0.5663, 0.4067, 0.0095], ["O", 0.2335, 0.4436, 0.9454], ["Ga", 0.6062, 0.417, 0.5823], ["Be", 0.9404, 0.8172, 0.6614], ["Ga", 0.3867, 0.1381, 0.959], ["N", 0.5551, 0.0269, 0.7288], ["O", 0.3328, 0.1264, 0.8118], ["Ga", 0.2309, 0.0115, 0.7889], ["O", 0.9883, 0.9259, 0.7223], ["N", 0.236, 0.6395, 0.862], ["N", 0.7441, 0.7924, 0.1714], ["Ga", 0.5979, 0.689, 0.801], ["Ga", 0.8404, 0.6037, 0.6521], ["N", 0.0727, 0.1815, 0.3394], ["O", 0.399, 0.9108, 0.5666], ["O", 0.079, 0.8098, 0.8905], ["Ga", 0.4798, 0.44, 0.4038], ["N", 0.5916, 0.1674, 0.1733], ["Ga", 0.5815, 0.9575, 0.8703], ["Ga", 0.1099, 0.6285, 0.6485], ["Ga", 0.7502, 0.1672, 0.2162], ["Ga", 0.1158, 0.2253, 0.4841], ["Be", 0.7183, 0.2391, 0.4577], ["Ga", 0.2324, 0.3328, 0.0538], ["O", 0.1898, 0.8606, 0.281], ["O", 0.1112, 0.5185, 0.5134], ["N", 0.2403, 0.6886, 0.5807], ["Ga", 0.8335, 0.2107, 0.8572], ["Ga", 0.5051, 0.299, 0.1226], ["Ga", 0.6059, 0.0495, 0.0674], ["Be", 0.1602, 0.5111, 0.855], ["Ga", 0.6225, 0.8565, 0.2642], ["O", 0.7387, 0.5282, 0.2945], ["Ga", 0.3664, 0.3154, 0.6325], ["Ga", 0.9865, 0.4126, 0.7953], ["N", 0.3672, 0.2532, 0.054], ["O", 0.8951, 0.1454, 0.9788], ["O", 0.6168, 0.8066, 0.9087], ["Be", 0.1105, 0.5186, 0.2243], ["O", 0.1247, 0.4742, 0.7209], ["N", 0.5066, 0.7544, 0.3112], ["N", 0.4783, 0.3345, 0.523], ["O", 0.703, 0.0419, 0.941], ["O", 0.7796, 0.3537, 0.893], ["Ga", 0.2412, 0.5887, 0.0223], ["N", 0.8223, 0.5255, 0.0861], ["O", 0.6835, 0.9459, 0.5279], ["Ga", 0.5881, 0.6756, 0.4147], ["O", 0.2672, 0.0271, 0.4232], ["Be", 0.3142, 0.0345, 0.5503], ["Be", 0.5127, 0.5496, 0.0221], ["O", 0.0296, 0.509, 0.9051], ["Be", 0.4408, 0.1274, 0.7289], ["Ga", 0.3374, 0.7911, 0.6512], ["O", 0.9569, 0.7384, 0.356], ["O", 0.9938, 0.1185, 0.5478], ["Ga", 0.8666, 0.8928, 0.2004], ["N", 0.3788, 0.5727, 0.1057], ["O", 0.9097, 0.7085, 0.9468], ["O", 0.6373, 0.4325, 0.7332], ["O", 0.111, 0.0379, 0.8847], ["Be", 0.2942, 0.8893, 0.2081], ["Ga", 0.0458, 0.1727, 0.937], ["N", 0.7845, 0.1519, 0.3749], ["Be", 0.7321, 0.4977, 0.4317], ["O", 0.3724, 0.9965, 0.2164], ["N", 0.7798, 0.2256, 0.7062], ["O", 0.2053, 0.035, 0.636], ["O", 0.3519, 0.8189, 0.111], ["Be", 0.5358, 0.0989, 0.2832], ["O", 0.4485, 0.1455, 0.3683], ["N", 0.994, 0.4354, 0.289], ["O", 0.9167, 0.932, 0.9527], ["Be", 0.9867, 0.7204, 0.8422], ["Ga", 0.9565, 0.5816, 0.0213], ["O", 0.713, 0.6828, 0.7001], ["O", 0.5656, 0.8943, 0.1168], ["Be", 0.9637, 0.8552, 0.4284], ["O", 0.3984, 0.1407, 0.5954], ["O", 0.6146, 0.9997, 0.3285], ["Ga", 0.3741, 0.5867, 0.7948], ["O", 0.1593, 0.6233, 0.3029], ["Ga", 0.9309, 0.2294, 0.6487], ["Ga", 0.732, 0.6342, 0.169], ["Ga", 0.4425, 0.7034, 0.1739], ["Ga", 0.0635, 0.9838, 0.6003], ["Ga", 0.2308, 0.6102, 0.4425], ["Ga", 0.0775, 0.7487, 0.2481], ["Be", 0.6338, 0.7898, 0.0495], ["O", 0.2729, 0.8596, 0.7841], ["N", 0.9965, 0.2542, 0.7989], ["O", 0.4559, 0.7041, 0.7148], ["O", 0.7261, 0.3642, 0.4832], ["Ga", 0.9701, 0.472, 0.4469], ["O", 0.0057, 0.3397, 0.5518], ["Ga", 0.8513, 0.4384, 0.2228]]}, "structure_after_r2scan": {"lattice_angstrom": [[11.795, -0.051, 0.151], [-0.051, 11.786, -0.238], [0.151, -0.238, 11.621]], "sites_fractional": [["O", 0.8612, 0.4574, 0.7172], ["O", 0.3915, 0.4252, 0.7507], ["O", 0.5228, 0.2365, 0.7729], ["Be", 0.3527, 0.0622, 0.3313], ["O", 0.9968, 0.8272, 0.1347], ["Ga", 0.0827, 0.3013, 0.2296], ["Be", 0.484, 0.195, 0.4918], ["O", 0.0928, 0.607, 0.1128], ["O", 0.3493, 0.5294, 0.3831], ["Be", 0.7633, 0.847, 0.5078], ["O", 0.9118, 0.9501, 0.3444], ["O", 0.5891, 0.6574, 0.0837], ["O", 0.5064, 0.5746, 0.8842], ["Be", 0.1237, 0.4091, 0.5952], ["O", 0.6193, 0.1599, 0.5189], ["N", 0.8486, 0.5653, 0.4919], ["Be", 0.2016, 0.7725, 0.8583], ["Ga", 0.7261, 0.4058, 0.0301], ["Be", 0.1812, 0.9304, 0.3893], ["Ga", 0.5252, 0.3871, 0.8449], ["O", 0.8851, 0.8369, 0.5446], ["N", 0.4709, 0.0066, 0.9812], ["Be", 0.9698, 0.8223, 0.0022], ["Ga", 0.642, 0.1578, 0.6857], ["O", 0.8062, 0.0333, 0.1408], ["O", 0.7299, 0.7488, 0.4256], ["O", 0.4734, 0.3933, 0.2539], ["O", 0.0832, 0.897, 0.4699], ["Be", 0.0175, 0.9358, 0.8617], ["Be", 0.8515, 0.6822, 0.4195], ["Ga", 0.5453, 0.9498, 0.5879], ["Ga", 0.3394, 0.4738, 0.2288], ["Be", 0.6861, 0.0549, 0.4303], ["N", 0.2003, 0.4085, 0.1971], ["Be", 0.8356, 0.026, 0.9988], ["Be", 0.7592, 0.3816, 0.7593], ["O", 0.0997, 0.2497, 0.0602], ["O", 0.2136, 0.3091, 0.5677], ["N", 0.9709, 0.6895, 0.7061], ["Ga", 0.9359, 0.1038, 0.3715], ["O", 0.7849, 0.3135, 0.1532], ["N", 0.5907, 0.538, 0.4777], ["Be", 0.4349, 0.9287, 0.0973], ["N", 0.5667, 0.4087, 0.0106], ["O", 0.2344, 0.4428, 0.9435], ["Ga", 0.6021, 0.4204, 0.5846], ["Be", 0.9405, 0.8163, 0.66], ["Ga", 0.3897, 0.1331, 0.9643], ["N", 0.555, 0.0259, 0.7276], ["O", 0.3342, 0.1225, 0.8178], ["Ga", 0.2329, 0.0078, 0.7921], ["O", 0.9887, 0.9256, 0.7222], ["N", 0.2351, 0.6384, 0.8666], ["N", 0.7431, 0.7954, 0.1702], ["Ga", 0.5935, 0.6853, 0.8005], ["Ga", 0.8399, 0.6009, 0.6541], ["N", 0.0716, 0.1803, 0.328], ["O", 0.3994, 0.9091, 0.5663], ["O", 0.0795, 0.8111, 0.8889], ["Ga", 0.4773, 0.4424, 0.4077], ["N", 0.5929, 0.1697, 0.1747], ["Ga", 0.5823, 0.955, 0.8665], ["Ga", 0.1078, 0.6265, 0.6509], ["Ga", 0.7516, 0.172, 0.2161], ["Ga", 0.1175, 0.2225, 0.4738], ["Be", 0.718, 0.2424, 0.4607], ["Ga", 0.2364, 0.3342, 0.0505], ["O", 0.1897, 0.8583, 0.2758], ["O", 0.1093, 0.5171, 0.5124], ["N", 0.2387, 0.6891, 0.5858], ["Ga", 0.8353, 0.2107, 0.8543], ["Ga", 0.5077, 0.2994, 0.1232], ["Ga", 0.6072, 0.0475, 0.0682], ["Be", 0.16, 0.5091, 0.8566], ["Ga", 0.6207, 0.8596, 0.2655], ["O", 0.7365, 0.5349, 0.2965], ["Ga", 0.3591, 0.3147, 0.6293], ["Ga", 0.9846, 0.4121, 0.795], ["N", 0.3693, 0.2543, 0.0567], ["O", 0.8943, 0.1458, 0.9745], ["O", 0.6152, 0.8058, 0.9076], ["Be", 0.1105, 0.5191, 0.2278], ["O", 0.1239, 0.4733, 0.7198], ["N", 0.5102, 0.7532, 0.3149], ["N", 0.4762, 0.3363, 0.5232], ["O", 0.7051, 0.0377, 0.9396], ["O", 0.7808, 0.3534, 0.8916], ["Ga", 0.2444, 0.5884, 0.0251], ["N", 0.823, 0.5276, 0.087], ["O", 0.6863, 0.9506, 0.5226], ["Ga", 0.5904, 0.6742, 0.4151], ["O", 0.2651, 0.0277, 0.4253], ["Be", 0.3134, 0.0344, 0.5528], ["Be", 0.5126, 0.5494, 0.0231], ["O", 0.0314, 0.5043, 0.9102], ["Be", 0.4419, 0.1291, 0.7336], ["Ga", 0.3405, 0.7893, 0.6528], ["O", 0.954, 0.7361, 0.3505], ["O", 0.0008, 0.1168, 0.5432], ["Ga", 0.8657, 0.8953, 0.1988], ["N", 0.3796, 0.5715, 0.1077], ["O", 0.9115, 0.7081, 0.9499], ["O", 0.6393, 0.429, 0.7352], ["O", 0.1096, 0.0383, 0.8853], ["Be", 0.2939, 0.8882, 0.2035], ["Ga", 0.0445, 0.1753, 0.9314], ["N", 0.7857, 0.1542, 0.3752], ["Be", 0.7297, 0.5009, 0.4342], ["O", 0.37, 0.9964, 0.214], ["N", 0.7819, 0.225, 0.7025], ["O", 0.2068, 0.0289, 0.6401], ["O", 0.3574, 0.8146, 0.109], ["Be", 0.5366, 0.103, 0.2847], ["O", 0.4458, 0.1466, 0.3704], ["N", 0.9923, 0.4352, 0.2852], ["O", 0.9171, 0.9305, 0.9535], ["Be", 0.9854, 0.7227, 0.842], ["Ga", 0.9573, 0.5852, 0.024], ["O", 0.7112, 0.6776, 0.7013], ["O", 0.5666, 0.8953, 0.1183], ["Be", 0.9622, 0.8538, 0.426], ["O", 0.397, 0.1441, 0.6007], ["O", 0.6116, 0.005, 0.3293], ["Ga", 0.3728, 0.5836, 0.7964], ["O", 0.1598, 0.6241, 0.3064], ["Ga", 0.9328, 0.2287, 0.6433], ["Ga", 0.7308, 0.6379, 0.1693], ["Ga", 0.4439, 0.7036, 0.1767], ["Ga", 0.0647, 0.9845, 0.6003], ["Ga", 0.229, 0.6118, 0.444], ["Ga", 0.0774, 0.7443, 0.2421], ["Be", 0.6334, 0.7901, 0.0472], ["O", 0.2778, 0.8581, 0.7907], ["N", 0.996, 0.2535, 0.7952], ["O", 0.4545, 0.6997, 0.7154], ["O", 0.7227, 0.3681, 0.4816], ["Ga", 0.9684, 0.4695, 0.4466], ["O", 0.0051, 0.3383, 0.5468], ["Ga", 0.8502, 0.4436, 0.2226]]}, "run_times": ["r²SCAN and HSE06 on the channel's crystal in our DFT code (4 atoms): 11 s on 16 vCPUs (Intel Xeon).", "melt, quench and vibrations of the glass with PET-MAD, 6 runs (139 atoms): 2,991 to 3,067 s each on 4 vCPUs (AMD EPYC).", "r²SCAN relaxation of the glass in our DFT code, 6 runs (139 atoms): 211 to 377 s each on 16 vCPUs (AMD EPYC, Intel Xeon).", "levels of the glass in our DFT code, once with HSE06 and twice with dielectric-dependent PBE0, 6 runs (139 atoms): 405 to 695 s each on 16 vCPUs (AMD EPYC, Intel Xeon).", "melt and quench of the insulator on the channel with PET-MAD, 10 runs (325 atoms): 793 to 2,318 s each on 16 vCPUs (AMD EPYC, Intel Xeon).", "r²SCAN relaxation of the stack in our DFT code, 10 runs (415 atoms): 409 to 897 s each on 16 vCPUs (AMD EPYC, Intel Xeon)."]}